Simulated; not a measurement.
{"formula": "K2BaCdBiSb", "space_group": "Pmc2_1", "property": "electric field gradients and quadrupole couplings", "method": {"name": "r²SCAN+rVV10", "program": "dft", "known_error": "In our tests on 74 crystals, 83 quadrupole couplings of various elements lay typically 10% from the measured ones, and within 25% four times in five, though small ones can be far off."}, "notes": ["The gradients are for atoms at rest. Vzz is the tensor's principal value of largest size. A coupling is the size of eQVzz/h, for the isotope's tabulated quadrupole moment Q (Stone, IAEA, INDC(NDS)-0833, 2021, and for Bi arXiv:2503.19488). A site's number counts its element's sites in the structure's order. The gradients are calculated with harder PAW data than usual, which can change the gradients at elements other than Bi by about a tenth.", "Spin–orbit coupling is left out, which can move the gradients at and beside Bi and Sb. In our tests it moved some heavy elements' by next to nothing, and Bi's in Bi₂Se₃ by over half.", "The remaining notes are on the crystal's structure and ground state.", "Without spin–orbit coupling, the gap in r²SCAN+rVV10 of a compound of Pb, Bi or Po can be far wider than the real one, as it is in PbTe and Bi₂Te₃.", "With spin–orbit coupling a gap in r²SCAN+rVV10 is usually too narrow, so it needn't be nearer the real one than the gap without."], "caution": "Some of these results are doubtful; see the notes after them.", "values": {"sites": {"K1": {"Vzz_1e21_V_per_m2": -1.29, "asymmetry": 0.55, "isotope": "39K", "quadrupole_coupling_size_MHz": 1.88, "highest_NQR_line_MHz": 0.988}, "K2": {"Vzz_1e21_V_per_m2": 1.43, "asymmetry": 0.27, "isotope": "39K", "quadrupole_coupling_size_MHz": 2.08, "highest_NQR_line_MHz": 1.05}, "Ba": {"Vzz_1e21_V_per_m2": 5.12, "asymmetry": 0.15, "isotope": "137Ba", "quadrupole_coupling_size_MHz": 29.2, "highest_NQR_line_MHz": 14.7}, "Cd": {"Vzz_1e21_V_per_m2": -3.49, "asymmetry": 0.87}, "Bi": {"Vzz_1e21_V_per_m2": -50.4, "asymmetry": 0.75, "Vzz_axis": "at 88° to its shortest bond (to Cd)", "isotope": "209Bi", "quadrupole_coupling_size_MHz": 515, "highest_NQR_line_MHz": 81.8}, "Sb": {"Vzz_1e21_V_per_m2": -23.8, "asymmetry": 0.92, "isotope": "121Sb", "quadrupole_coupling_size_MHz": 313, "highest_NQR_line_MHz": 83.8}}}, "structure": {"cell": {"a": 5.097, "b": 9.946, "c": 8.521}, "sites": [["K", "2a", 0, 0.1651, 0], ["K", "2b", 0.5, 0.0762, 0.3187], ["Ba", "2a", 0, 0.4508, 0.3429], ["Cd", "2b", 0.5, 0.3259, 0.691], ["Bi", "2a", 0, 0.1767, 0.6014], ["Sb", "2b", 0.5, 0.3884, 0.0544]], "relaxed_in": "r²SCAN+rVV10", "starting_structure": "a calculated one from the Open Quantum Materials Database"}, "ground_state": {"method": "r²SCAN+rVV10", "program": "dft", "energy_above_hull_meV_per_atom": 0, "magnetic_order": "none"}, "notes_on_the_results": {"notes": ["By Löwdin's projections, Bi's p orbital along the axis of Vzz holds 1.60 electrons, and the two across it 1.44 each on average. These counts move charge from anions to cations, so they compare only between sites with like neighbours, and to about 0.03 electron. In our tests an imbalance of under 0.2 electron followed the gradient poorly.", "Where the asymmetry is near 1, Vzz's sign and axis say little."]}, "run_times": {"this_property": ["r²SCAN+rVV10 single point with electric field gradients (12 atoms, 90 k-points, 800 eV cutoff): 6.8 min on 4 vCPUs (Intel Xeon).", "r²SCAN+rVV10 single point (12 atoms, 90 k-points): 2.1 min on 4 vCPUs (Intel Xeon).", "Together these used 36 vCPU-minutes."]}}